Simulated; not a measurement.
{"formula": "Ta14NbW", "space_group": "Cmmm", "property": "Bader charges", "method": {"name": "r²SCAN, with Bader's analysis of the density", "program": "our DFT code", "known_error": "In our tests on over 100 crystals, our DFT code's and VASP's mean charges of an element differed by 0.01 e in the median, and by about 0.3 e at most, in perchlorates, where our DFT code's match a calculation with all the electrons."}, "notes": ["Sites are numbered by element in the order of the structure's list, and are given only where an element's atoms differ by 0.05 e or more.", "A Bader charge is not an oxidation state: in a salt it's usually smaller, and in an alloy it also counts how the atoms share the space.", "Our own script averages the atoms' charges, and gives any maximum of the density on a bond between two like atoms of a non-metal or metalloid to those atoms.", "Electrons between the atoms, as in an electride, count as an atom's unless the density has a maximum there.", "The values leave out spin–orbit coupling."], "structure": {"cell": {"a": 6.592, "b": 9.33, "c": 9.306}, "sites": [["Ta", "2a", 0, 0, 0], ["Ta", "2b", 0.5, 0, 0], ["Ta", "4e", 0.25, 0.25, 0], ["Ta", "4f", 0.25, 0.25, 0.5], ["Ta", "8n", 0, 0.2504, 0.2473], ["Ta", "8o", 0.2473, 0, 0.2566], ["Nb", "2c", 0.5, 0, 0.5], ["W", "2d", 0, 0, 0.5]], "relaxed_in": "r²SCAN", "starting_structure": "a calculated one from the Alexandria database"}, "values": {"mean_charges_e": {"Ta": 0.06, "Nb": 0.18, "W": -1.0}, "charges_of_unlike_sites_e": {"Ta1": 0.04, "Ta2": 0.04, "Ta3": -0.04, "Ta4": 0.19, "Ta5": 0.01, "Ta6": 0.1}, "mean_basin_volumes_Å3": {"Ta": 17.8, "Nb": 16.5, "W": 20.8}}, "ground_state": {"method": "r²SCAN", "program": "our DFT code", "energy_above_hull_meV_per_atom": 11, "magnetic_order": "none"}, "run_times": {"this_property": ["Our DFT code, r²SCAN single point with Bader charges (16 atoms, 800 k-points): 62 s on 16 vCPUs (Intel Xeon)."]}}